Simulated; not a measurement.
{"formula": "Cs2NiSb2", "space_group": "Cmcm", "property": "electric field gradients and quadrupole couplings", "method": {"name": "r²SCAN+rVV10", "program": "our DFT code", "known_error": "In our tests on 74 crystals, 83 quadrupole couplings of various elements lay typically 10% from the measured ones, and within 25% four times in five, though small ones can be far off."}, "notes": ["The gradients are for atoms at rest. Vzz is the tensor's principal value of largest size. A coupling is the size of eQVzz/h, for the isotope's tabulated quadrupole moment Q (Stone, IAEA, INDC(NDS)-0833, 2021). A site's number counts its element's sites in the structure's order.", "Spin–orbit coupling is left out, which can move the gradients at and beside Sb. In our tests it moved some heavy elements' by next to nothing, and Bi's in Bi₂Se₃ by over half.", "The gradient at Ni is less sure than the known error says. In our repeats of gradients over 0.3 × 10²¹ V/m² that passed our other checks, our DFT code's and VASP's sizes differed by over a quarter at 17 of 48 sites of Ni and 12 of 44 of Ir, against 4% of all others.", "The remaining notes are on the crystal's structure and ground state.", "Without spin–orbit coupling, a narrow gap in r²SCAN+rVV10 of a compound of Sb, Te, Hg or Tl can be too wide as well as too narrow."], "caution": "Some of these results are doubtful; see the notes after them.", "structure": {"cell": {"a": 7.643, "b": 14.524, "c": 6.573}, "sites": [["Cs", "4c", 0, 0.1998, 0.25], ["Cs", "4c", 0, 0.613, 0.25], ["Ni", "4a", 0, 0, 0], ["Sb", "8g", 0.1823, 0.9094, 0.25]], "relaxed_in": "r²SCAN+rVV10", "starting_structure": "a calculated one, made by putting other elements into a structure from the Materials Project or the Crystallography Open Database and relaxing it with the learned potential PET-OMat"}, "values": {"sites": {"Cs1": {"Vzz_1e21_V_per_m2": 6.89, "asymmetry": 0.16, "isotope": "133Cs", "quadrupole_coupling_size_MHz": 0.572, "highest_NQR_line_MHz": 0.122}, "Cs2": {"Vzz_1e21_V_per_m2": -0.66, "asymmetry": 0.35, "isotope": "133Cs", "quadrupole_coupling_size_MHz": 0.055, "highest_NQR_line_MHz": 0.012}, "Ni": {"Vzz_1e21_V_per_m2": -4.71, "asymmetry": 0.84, "isotope": "61Ni", "quadrupole_coupling_size_MHz": 18.5, "highest_NQR_line_MHz": 10.3}, "Sb": {"Vzz_1e21_V_per_m2": 27.5, "asymmetry": 0.08, "Vzz_axis": "at 71° to its shortest bond (to Ni)", "isotope": "121Sb", "quadrupole_coupling_size_MHz": 361, "highest_NQR_line_MHz": 108}}}, "ground_state": {"method": "r²SCAN+rVV10", "program": "our DFT code", "energy_above_hull_meV_per_atom": 28, "magnetic_order": "none"}, "notes_on_the_results": {"notes": ["Among the atoms of Sb, Vzz lies along 2 different directions.", "By Löwdin's projections, Sb's p orbital along the axis of Vzz holds 0.99 electrons, and the two across it 1.30 each on average. These counts move charge from anions to cations, so they compare only between sites with like neighbours, and to about 0.03 electron. In our tests such counts followed large changes of a gradient, but not always those of about 10%.", "Where the asymmetry is near 1, Vzz's sign and axis say little."]}, "run_times": {"this_property": ["Our DFT code, r²SCAN+rVV10 single point with electric field gradients (10 atoms, 120 k-points): 41 s on 4 vCPUs (Intel Xeon).", "Our DFT code, r²SCAN+rVV10 single point (10 atoms, 120 k-points): 59 s on 4 vCPUs (Intel Xeon).", "Together these used 6.7 vCPU-minutes."]}}